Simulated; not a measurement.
{"formula": "HgZn3O4", "space_group": "Pmn2_1", "property": "second-order optical susceptibility", "method": {"name": "r²SCAN perturbation theory to third order, for the electrons at low frequency with the ions held", "program": "The DFT code, with our own scripts for the figures over directions", "known_error": "The error of these figures isn't known, since our tests against measurement counted no such run."}, "notes": ["The response has local fields but no excitons, and keeps r²SCAN's own gap, which is about 0.1 eV on its k-mesh, though a mesh can miss the band edges.", "r²SCAN can make the gap of an oxide of Zn far too narrow and the electrons' response too large, as in our tests it made ZnO's d₃₃ three times what Zu et al. (arXiv:2304.14532) measured.", "The values leave out spin–orbit coupling.", "The remaining notes are on the crystal's structure and ground state.", "The ground state's two gaps alone don't show whether spin–orbit coupling has inverted the bands.", "The gap of an oxide of Zn, Cd, In or tetravalent Sn in r²SCAN is often half the real one."], "caution": "Some of these results are doubtful; see the notes after them.", "values": {"powder_d_pm_per_V": null, "largest_d_with_pump_and_harmonic_polarised_alike_pm_per_V": null}, "structure": {"cell": {"a": 6.677, "b": 5.777, "c": 5.411}, "sites": [["Hg", "2a", 0, 0.1637, 0], ["Zn", "2a", 0, 0.8217, 0.4977], ["Zn", "4b", 0.2486, 0.336, 0.4956], ["O", "2a", 0, 0.157, 0.4234], ["O", "2a", 0, 0.7935, 0.861], ["O", "4b", 0.2266, 0.6501, 0.3578]], "relaxed_in": "r²SCAN", "starting_structure": "a calculated one from the Alexandria database"}, "ground_state": {"method": "r²SCAN", "program": "dft", "energy_above_hull_meV_per_atom": 54, "magnetic_order": "none"}, "notes_on_the_results": {"notes": ["This run failed a check, so its figures are only in these notes, as calculated, and aren't given as values. In r²SCAN the gap is only 0.11 eV, under our limit of 0.3 eV, below which a response of third order may be far off. In r²SCAN the least direct gap is only 0.11 eV, under our limit of 0.7 eV, below which a response of third order depends strongly on the gap, and may not be converged.", "d = χ⁽²⁾/2 in pm/V, with x, y and z along a, b and c: d₃₁ = +1703, d₃₂ = +843, d₃₃ = +249, and symmetry gives the rest.", "Kurtz and Perry's root mean square over orientations, as for a powder, is 1334 pm/V. With the pump and its harmonic polarised alike, d reaches 2016 pm/V, at θ = 54° from z and φ = 0° from x.", "The electrons' refractive index at low frequency is 3.199 for light polarised along a, 2.982 along b and 2.810 along c. Miller's ratio, the powder's d over the cube of the mean susceptibility of 8.01, is 2.599 pm/V. The run bounds its own numerical error at 14.5 pm/V in an entry of d."]}, "run_times": {"this_property": ["r²SCAN DFPT Raman tensors and χ⁽²⁾ with their ground state (16 atoms, 80 k-points, 1,848-point k-mesh for the density and further k-points of its own for the field's response): 15 min on 16 vCPUs (AMD EPYC)."]}}